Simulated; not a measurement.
{"formula": "Mn2CrNpO8", "space_group": "Cmm2", "property": "band gap", "method": {"name": "HSE06, without phonons or spin–orbit coupling", "program": "dft", "known_error": "We have no test on such magnets, and in our tests on four magnetic dioxides of actinides HSE06 missed the measured gap by 0.3 eV on average."}, "notes": ["Whether the gap is direct is judged in the zone of the magnetic cell, which is twice as large as the crystal's primitive cell and folds its bands.", "Spin–orbit coupling, which is left out, splits a partly filled f shell, and may change this gap markedly.", "The remaining notes are on the crystal's structure and ground state.", "A partly filled 5f shell has several states in r²SCAN, and a calculation can end in one that is up to 0.1 eV per atom above the lowest, with another gap and another ranking of the magnetic orders.", "The ground state's moments on neptunium are the spins alone, without the orbital moments that spin–orbit coupling brings. The real moments on neptunium, and their order, may be quite different, or they may vanish.", "r²SCAN puts the filled 5f levels of neptunium too high and the empty ones too low, so the real gap may be much wider than r²SCAN's, as it was by 1.5 to 2 eV in our tests of three dioxides.", "r²SCAN+U can choose the wrong magnetic order, or give one to a crystal that really has none.", "With a U, an order of the d orbitals can distort a crystal far more than it really does."], "values": {"band_gap_eV": 1.94, "gap_type": "indirect", "least_direct_gap_eV": 2.0, "band_gap_with_spin_orbit_eV": null, "sizes_of_the_largest_moments_within_atomic_spheres_μB": {"Mn": 3.35, "Cr": 2.34, "Np": 1.01}}, "structure": {"cell": {"a": 6.551, "b": 6.679, "c": 6.016}, "sites": [["Mn", "2a", 0, 0, 0], ["Mn", "2a", 0, 0, 0.4731], ["Cr", "2b", 0, 0.5, 0.2344], ["Np", "2b", 0, 0.5, 0.736], ["O", "4d", 0.1813, 0, 0.7388], ["O", "4d", 0.1907, 0, 0.2271], ["O", "4e", 0, 0.2954, 0.9925], ["O", "4e", 0, 0.3114, 0.4759]], "relaxed_in": "r²SCAN+U (U = 1.7 eV on Mn and 1 eV on Cr)", "starting_structure": "a calculated one from the Alexandria database"}, "ground_state": {"method": "r²SCAN+U", "program": "dft", "energy_above_hull_meV_per_atom": 40, "band_gap_eV": 0.86, "band_gap_with_spin_orbit_eV": 0.79, "magnetic_order": "antiferromagnetic"}, "notes_on_the_results": {"notes": ["HSE06 with spin–orbit coupling isn't set up here for magnets. The change that the coupling makes in r²SCAN+U would leave a gap of 1.88 eV, but what it does to this partly filled shell there needn't hold in HSE06.", "The remaining notes are on the crystal's structure and ground state.", "The crystal's relaxation began in space group Cmmm with 12 atoms in the primitive cell, and didn't keep that symmetry."]}, "run_times": {"this_property": ["HSE06 single point with band energies, 2 runs (24 atoms, 32 k-points, bands at 5 k-points, spin-polarised): 5.0 to 6.5 min each on 16 vCPUs (Intel Xeon).", "PBEsol+U single point, 2 runs (24 atoms, 16 k-points, spin-polarised): 16 to 40 s each on 4 vCPUs (Intel Xeon).", "PBEsol+U search for the lowest filling of the orbitals (24 atoms, 16 k-points, spin-polarised, light settings): 2.5 min on 4 vCPUs (Intel Xeon).", "Together these used 3.3 vCPU-hours."]}}